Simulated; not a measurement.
{"formula": "LaZnSbO", "space_group": "P4/nmm", "property": "point defect", "of": {"defect": "Sb vacancy"}, "method": {"name": "r²SCAN supercell at one k-point, searched from several starting structures in PBEsol, corrected for its size, and set against HSE06's band edges", "program": "VASP 6.6.1, with our DFT code for the band edges and the permittivity, and pydefect 0.10.1 for the correction", "known_error": "Seven anion vacancies' levels were 0.6 eV from measured ones on average; formation energies were 0.5 eV off for Schottky and Frenkel pairs, nearly all in halides, and a like calculation of neutral oxygen vacancies was 0.8 eV off."}, "notes": ["Charges from +3 to −3 were calculated, in a supercell of 48 atoms whose images lie 9.5 Å apart. There, at one mean-value k-point, away from Γ, VASP relaxed 25 defect structures with PBEsol, and then, with r²SCAN, the best at each charge that the defect held. A relaxation stops, often at its first step in the second functional, once it is predicted to gain under 4 meV more in the first or 8 meV in the second, and that gain is counted. One that runs out of steps may have up to 50 meV left. The size correction (after Kumagai and Oba) uses a static permittivity of 24 to 26 by axis, from our DFT code's perturbation theory with r²SCAN. That functional gives this crystal a direct gap of only 0.20 eV, so the permittivity is a rough one, from a coarse k-mesh that avoids the points of high symmetry.", "O₂ is taken as no richer than at 1000 K and 1 bar, and all else is at 0 K.", "The remaining notes are on the crystal's structure and ground state.", "With spin–orbit coupling a gap in r²SCAN is usually too narrow, so it needn't be nearer the real one than the gap without."], "caution": "Some of these results are doubtful; see the notes after them.", "values": {"host_band_gap_eV": 0.58, "stable_charges": [1, -1], "transition_levels": [{"charges": "+1/-1", "above_valence_band_eV": 0.47, "below_conduction_band_eV": 0.11}], "formation_energy_with_fermi_level_at_valence_band_top_eV": {"+1": 0.95, "-1": 1.89, "-2": 2.64, "-3": 3.52}, "formation_energy_with_fermi_level_in_mid_gap_eV": 1.24, "growth_for_these_energies": {"favours_the_defect": "most", "chemical_potentials_from_elements_at_0_K_eV": {"Sb": -0.62}, "in_equilibrium_with": ["solid La₂SbO₂ from our own calculations", "solid La₂O₃ from the Materials Project", "solid LaZn₁₃ from the Materials Project"]}, "opposite_growth": {"chemical_potentials_from_elements_at_0_K_eV": {"Sb": 0.0}, "in_equilibrium_with": ["elemental Sb"], "adds_to_formation_energy_eV": 0.62}}, "structure": {"origin_choice": 2, "cell": {"a": 4.228, "c": 9.602}, "sites": [["La", "2c", 0.25, 0.25, 0.3796], ["Zn", "2a", 0.75, 0.25, 0], ["Sb", "2c", 0.25, 0.25, 0.8226], ["O", "2b", 0.75, 0.25, 0.5]], "relaxed_in": "r²SCAN", "starting_structure": "a calculated one from the Materials Project"}, "ground_state": {"method": "r²SCAN", "program": "our DFT code", "energy_above_hull_meV_per_atom": 0, "magnetic_order": "none"}, "notes_on_the_results": {"notes": ["Aligned by the mean electrostatic potential, HSE06's valence-band top lies 0.17 eV below r²SCAN's, and its conduction-band bottom 0.23 eV above r²SCAN's, whose gap is 0.19 eV with the supercell's settings. Spin–orbit coupling is left out, and may narrow that gap by up to a few tenths of an eV. Unless it is said below, a deep level stays put while those edges move, so its depth changes by that edge's shift.", "The level (+1/−1) takes more than one electron at once (negative U), and there the charge 0 lies 0.10 eV higher by a hydrogen-like estimate.", "At a charge of +1, its 4 nearest Zn (at first 2.71 Å away) move about 0.35 Å inwards. At a charge of −1, one Zn atom nearby moves 1.5 Å towards the site, and then has 3 Zn at 2.55 to 2.90 Å, 1 Sb at 3.05 Å and 2 La at 3.37 Å, while one other Zn atom moves 0.8 Å towards the site.", "With the Fermi level at the valence-band top, the formation energy is 2.46 eV at a charge of +3. By these runs that charge is never stable, and in a larger cell the defect may not keep it.", "The size correction reaches 1.6 eV, so the energy at a charge of −3 is less sure. The level (+1/−1) lies so near the conduction-band bottom that the charge −1 may not be stable. Only the nearest neighbours are listed, so longer bonds may be left out.", "The remaining notes are on the crystal's structure and ground state.", "In r²SCAN, a gap as narrow as this crystal's is often half the real one, or less."]}, "run_times": {"this_property": ["Our DFT code, r²SCAN single point (8 atoms, 64 k-points): 8 s on 4 vCPUs (Intel Xeon).", "Our DFT code, HSE06 single point (8 atoms, 147 k-points): 2.0 min on 16 vCPUs (Intel Xeon).", "Our DFT code, HSE06 single point with band energies, 5 runs (8 atoms, 147 k-points): from 2.5 min (bands at 5 k-points) to 4.9 min (bands at 9 k-points) on 16 vCPUs (Intel Xeon), summing to 19 min.", "Our DFT code, r²SCAN single point with band energies (8 atoms, 147 k-points, bands at 4 k-points): 11 s on 4 vCPUs (Intel Xeon).", "Our DFT code, r²SCAN DFPT permittivity and Born charges with their ground state (8 atoms, 75 k-points): 5.6 min on 4 vCPUs (Intel Xeon).", "Our DFT code, r²SCAN DFPT Γ-point phonons with their ground state (8 atoms, 75 k-points): 6.2 min on 16 vCPUs (Intel Xeon).", "pydefect, finite-size charge corrections, 28 runs: 2 to 3 s each on 4 vCPUs (AMD EPYC), summing to 72 s.", "Its runs, timed or not, include those on the perfect crystal, and any on an element, but not those behind its hull of competing phases."]}}